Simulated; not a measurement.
{"material": "amorphous SiO₂/largely crystalline HfO₂ with an oxide layer of 75% Po and 25% Ga", "family": "dipole layers between amorphous silica and largely crystalline hafnia", "design": {"dopant": "Po", "codopant": "Ga", "share": 25}, "added_cations_1e14_per_cm2": {"Ga": 1.81, "Po": 5.44}, "method": "Learned potentials made this structure. NEP89 quenched the two films, and PET-MAD relaxed them, and then, with every mass set to 25 u, melted the middle of the stack at 5000 K, held it at 3200 K for 4.5 ps, cooled it to 1400 K in 9 ps and then to 100 K, and relaxed it. r²SCAN at 500 eV (PAW, Γ point, dipole correction) then relaxed it for up to 12 steps, towards 0.12 eV/Å. Atoms tagged 0 stayed where the potentials put them, and those tagged 2 moved as one body. The undoped stacks' and crystalline oxides' values were calculated beforehand in the DFT code, with the same PAW files. A threshold shift is the vacuum step of a blank, which is the same stack with a layer of HfO₂, less this stack's.", "check_against_measurements": "This method missed its check: for six elements, differences between mean shifts were 0.32 V off, where 0.25 was allowed and predicting no change gives 0.44. That supports a large change's direction, and not its size. The other quantities are unchecked. No measured shift was compared for Ga. No measured shift was compared for Po.", "limits": "There is no silicon channel, gate metal or fixed charge, and the layer was put at the interface by hand. The potentials have no explicit long-range electrostatics. PET-MAD's energies favour large dipoles more than r²SCAN's do, so it probably exaggerates differences between layers. The slab's free faces can set its gap. The melt's height is fixed by an assumed volume for each oxide, which the added thickness mostly repeats.", "note": "This is one small glass. Its step scatters from glass to glass by 0.6 to 1.2 V, depending on the layer, so only the mean of many is a prediction. A state's shares are as the DFT code divides it among the atoms, and another division would give other shares.", "zero_of_the_shifts": "The blank only adds HfO₂ to HfO₂, which should shift nothing, yet its vacuum step lies 0.26 ± 0.05 V from that of the stack with no layer, for an unknown cause. So the zero of these shifts is unsure by about that much, and those from the blank were mostly more negative than the measured ones.", "threshold_shift_of_all_cells_V": {"mean": -0.705, "standard_error": 0.066, "cells": 123, "mean_from_the_stack_with_no_layer": -0.446}, "r2SCAN": {"vacuum_step_hafnia_less_silica_eV": -1.372, "slab_gap_eV": 2.685, "highest_filled_state_shares": {"Si": 0.01, "O": 0.6, "Hf": 0.0, "Ga": 0.0, "Po": 0.39}, "lowest_empty_state_shares": {"Si": 0.01, "O": 0.4, "Hf": 0.02, "Ga": 0.0, "Po": 0.56}, "threshold_shift_V": 0.132, "largest_force_left_eV_per_angstrom": 1.56, "dopants": {"Ga": {"effective_coordination_number": 4.3, "oxygen_bond_angstrom": 1.868, "share_of_its_oxygens_on_Si": 0.11, "share_of_its_oxygens_on_Hf": 0.78}, "Po": {"effective_coordination_number": 3.27, "oxygen_bond_angstrom": 2.086, "share_of_its_oxygens_on_Si": 0.4, "share_of_its_oxygens_on_Hf": 0.4}}, "Si_O_Si_bridges": 41, "oxygens_on_one_Si": 14, "O_O_bonds": 1}, "structure_from_the_learned_potentials": {"cell_angstrom": [10.5, 10.5, 29.0], "elements": "Si Si O O O O Si Si O Si Si Si O O Si O O O O O Si Si Si O Si Si O O Si Si O Si O O O O O Si Si O O O O O O O O O O O Si O Si O O O Si O O O Si O O O O O O O O Si Si O O O O O Hf Hf Hf O O O Hf O O O O O Hf O Hf O Hf O O O O Hf O O Hf O Hf Hf Hf O O Hf Hf O Hf O O O O O Hf O O O O O Hf Hf Hf O Hf O Hf O O O O O O Hf O O O O O Hf O Hf O O O O Ga Ga Po O O O Po O Po O O O O Po O O Po O Po", "tags": "11101110100010000010101010011111000100001110011001001010010111100110010111211111121212222121212112221222111211222212111221212112221111222222112111111111111111111111111", "positions_angstrom": [[1.165, 2.628, 13.468], [8.18, 1.088, 9.2], [1.866, 5.687, 9.578], [2.651, 1.291, 7.206], [6.001, 7.798, 18.014], [8.667, 6.852, 12.222], [6.498, 8.225, 14.344], [8.625, 1.405, 6.096], [9.921, 10.424, 15.539], [2.862, 2.906, 7.136], [1.826, 6.92, 8.489], [10.411, 3.842, 6.046], [4.8, 5.396, 12.772], [6.499, 3.457, 7.369], [7.624, 4.631, 7.414], [4.256, 3.054, 6.215], [7.015, 5.874, 6.59], [8.949, 10.359, 5.674], [7.96, 8.602, 14.887], [7.37, 8.236, 5.548], [0.53, 1.642, 10.522], [3.783, 0.12, 7.243], [2.272, 4.124, 9.809], [3.461, 9.398, 6.212], [7.727, 8.161, 11.752], [7.291, 8.768, 8.754], [8.755, 1.414, 7.739], [3.141, 9.266, 11.247], [8.656, 5.275, 12.712], [7.456, 3.975, 10.222], [9.564, 1.046, 10.101], [4.728, 4.105, 11.776], [2.096, 7.242, 5.343], [6.136, 8.044, 7.864], [7.091, 1.838, 5.61], [2.693, 3.011, 16.607], [9.135, 4.276, 6.959], [0.604, 6.722, 5.83], [6.324, 7.329, 6.4], [3.176, 3.6, 8.594], [3.402, 7.605, 13.204], [0.467, 2.016, 12.125], [7.413, 2.362, 9.893], [7.843, 4.937, 8.977], [9.776, 2.42, 5.464], [7.408, 8.002, 10.177], [1.66, 8.373, 9.257], [1.421, 3.504, 6.629], [3.222, 7.095, 7.666], [8.545, 4.293, 11.399], [3.409, 7.758, 6.188], [8.639, 8.682, 7.795], [5.833, 5.321, 14.006], [4.869, 7.239, 5.679], [6.414, 8.011, 12.73], [10.0, 7.893, 5.565], [8.78, 8.806, 6.146], [2.47, 1.712, 13.76], [7.026, 10.352, 9.002], [5.931, 4.242, 10.714], [9.771, 7.097, 16.686], [5.016, 2.861, 12.836], [0.994, 3.104, 9.914], [5.224, 0.85, 7.019], [3.758, 9.966, 8.704], [1.311, 5.368, 15.853], [3.271, 4.03, 11.094], [0.204, 5.249, 5.21], [0.657, 6.54, 7.447], [2.538, 9.667, 9.796], [5.748, 2.313, 6.497], [5.416, 9.218, 15.015], [2.974, 7.391, 18.82], [3.659, 2.247, 19.984], [7.88, 2.348, 23.785], [3.169, 0.574, 18.233], [7.461, 2.243, 18.26], [4.83, 3.922, 19.738], [4.793, 7.696, 19.672], [0.873, 9.398, 19.929], [6.051, 6.711, 14.866], [2.63, 5.853, 23.779], [10.001, 7.474, 19.655], [10.322, 2.351, 23.728], [7.014, 1.228, 14.807], [7.882, 5.847, 23.78], [2.623, 9.352, 23.782], [10.276, 7.604, 21.771], [9.026, 7.6, 23.358], [3.014, 4.378, 18.992], [6.44, 9.348, 22.258], [0.882, 2.366, 20.14], [9.027, 0.597, 23.36], [0.908, 5.86, 20.13], [7.553, 4.095, 21.968], [1.737, 9.077, 17.005], [8.865, 9.216, 19.925], [3.774, 0.599, 23.358], [5.026, 0.598, 21.773], [7.555, 0.596, 21.972], [2.194, 2.413, 18.516], [5.026, 7.597, 21.771], [3.774, 7.601, 23.355], [3.776, 4.1, 23.36], [10.033, 0.633, 19.604], [8.524, 0.505, 18.194], [1.564, 9.595, 14.11], [1.19, 5.853, 22.252], [7.487, 9.294, 18.467], [5.589, 5.825, 19.993], [6.44, 5.847, 22.257], [7.554, 7.599, 21.97], [5.026, 4.098, 21.775], [10.277, 0.599, 21.772], [5.904, 3.754, 18.005], [10.323, 5.852, 23.725], [3.685, 2.932, 14.947], [6.069, 0.455, 17.746], [3.694, 9.409, 20.054], [2.304, 7.603, 21.964], [2.305, 0.602, 21.966], [6.181, 9.392, 20.058], [6.439, 2.345, 22.258], [10.034, 4.012, 16.071], [1.187, 9.352, 22.253], [8.876, 2.556, 19.641], [4.728, 0.576, 19.608], [10.318, 9.352, 23.727], [1.191, 2.351, 22.255], [2.629, 2.352, 23.784], [9.003, 5.728, 16.358], [3.248, 7.0, 14.544], [8.846, 5.847, 19.612], [6.191, 2.23, 20.031], [5.065, 9.348, 23.725], [9.027, 4.096, 23.355], [5.071, 2.348, 23.732], [5.072, 5.852, 23.731], [7.875, 9.348, 23.79], [2.305, 4.101, 21.968], [4.076, 5.874, 17.014], [10.045, 4.268, 19.722], [10.277, 4.097, 21.77], [2.203, 5.776, 17.827], [2.076, 4.062, 13.582], [8.821, 8.046, 17.605], [9.89, 4.972, 13.708], [8.471, 3.148, 16.862], [2.329, 9.283, 18.745], [5.776, 0.33, 15.866], [1.434, 6.105, 13.962], [4.284, 1.168, 15.389], [0.626, 1.099, 17.956], [0.437, 6.934, 17.845], [9.812, 9.151, 13.969], [0.543, 4.066, 17.928], [1.425, 0.289, 16.026], [5.51, 0.103, 12.321], [7.299, 4.872, 13.526], [8.437, 9.564, 12.104], [1.608, 0.5, 10.075], [3.509, 9.75, 13.211], [0.154, 2.613, 14.73], [5.302, 4.329, 15.181], [6.754, 1.497, 12.819], [10.46, 7.602, 15.287], [6.036, 5.709, 17.052]]}, "structure_after_r2SCAN": {"cell_angstrom": [10.5, 10.5, 29.0], "elements": "Si Si O O O O Si Si O Si Si Si O O Si O O O O O Si Si Si O Si Si O O Si Si O Si O O O O O Si Si O O O O O O O O O O O Si O Si O O O Si O O O Si O O O O O O O O Si Si O O O O O Hf Hf Hf O O O Hf O O O O O Hf O Hf O Hf O O O O Hf O O Hf O Hf Hf Hf O O Hf Hf O Hf O O O O O Hf O O O O O Hf Hf Hf O Hf O Hf O O O O O O Hf O O O O O Hf O Hf O O O O Ga Ga Po O O O Po O Po O O O O Po O O Po O Po", "tags": "11101110100010000010101010011111000100001110011001001010010111100110010111211111121212222121212112221222111211222212111221212112221111222222112111111111111111111111111", "positions_angstrom": [[1.122, 2.554, 13.41], [8.161, 1.084, 9.193], [1.836, 5.682, 9.554], [2.651, 1.291, 7.206], [6.004, 7.533, 17.889], [8.617, 6.641, 12.086], [6.505, 8.206, 14.225], [8.625, 1.405, 6.096], [10.011, 10.173, 15.775], [2.862, 2.906, 7.136], [1.826, 6.92, 8.489], [10.411, 3.842, 6.046], [4.861, 5.407, 12.694], [6.499, 3.457, 7.369], [7.624, 4.631, 7.414], [4.256, 3.054, 6.215], [7.015, 5.874, 6.59], [8.949, 10.359, 5.674], [7.983, 8.686, 14.671], [7.37, 8.236, 5.548], [0.512, 1.626, 10.462], [3.783, 0.12, 7.243], [2.25, 4.126, 9.795], [3.461, 9.398, 6.212], [7.759, 7.966, 11.636], [7.291, 8.768, 8.754], [8.755, 1.414, 7.739], [3.174, 9.303, 11.215], [8.676, 5.119, 12.643], [7.403, 3.923, 10.196], [9.545, 1.026, 10.078], [4.675, 4.043, 11.784], [2.096, 7.242, 5.343], [6.136, 8.044, 7.864], [7.091, 1.838, 5.61], [2.718, 2.801, 16.477], [9.135, 4.276, 6.959], [0.604, 6.722, 5.83], [6.324, 7.329, 6.4], [3.176, 3.6, 8.594], [3.575, 7.601, 13.248], [0.413, 1.962, 12.062], [7.37, 2.347, 9.8], [7.843, 4.937, 8.977], [9.776, 2.42, 5.464], [7.345, 7.876, 10.085], [1.653, 8.371, 9.247], [1.421, 3.504, 6.629], [3.222, 7.095, 7.666], [8.534, 4.113, 11.36], [3.409, 7.758, 6.188], [8.639, 8.682, 7.795], [5.882, 5.269, 13.914], [4.869, 7.239, 5.679], [6.436, 7.97, 12.614], [10.0, 7.893, 5.565], [8.78, 8.806, 6.146], [2.35, 1.531, 13.689], [7.026, 10.352, 9.002], [5.887, 4.175, 10.704], [9.819, 6.984, 16.463], [4.781, 2.853, 12.867], [0.976, 3.091, 9.869], [5.224, 0.85, 7.019], [3.758, 9.966, 8.704], [1.365, 5.245, 15.792], [3.217, 4.07, 11.081], [0.204, 5.249, 5.21], [0.657, 6.54, 7.447], [2.536, 9.663, 9.783], [5.748, 2.313, 6.497], [5.379, 9.012, 15.058], [2.935, 7.124, 18.79], [3.654, 2.007, 19.854], [7.841, 2.074, 23.631], [3.161, 0.34, 18.11], [7.429, 1.967, 17.926], [4.863, 3.649, 19.574], [4.792, 7.427, 19.532], [0.849, 9.14, 19.799], [6.188, 6.649, 14.772], [2.591, 5.579, 23.624], [9.97, 7.201, 19.494], [10.283, 2.077, 23.574], [7.024, 1.234, 15.706], [7.843, 5.573, 23.626], [2.584, 9.078, 23.628], [10.236, 7.33, 21.617], [8.987, 7.326, 23.203], [3.036, 4.132, 18.897], [6.4, 9.074, 22.103], [0.845, 2.134, 20.003], [8.988, 0.323, 23.206], [0.875, 5.587, 19.965], [7.514, 3.82, 21.814], [1.863, 8.802, 16.882], [8.831, 8.919, 19.789], [3.735, 0.325, 23.204], [4.987, 0.324, 21.619], [7.516, 0.322, 21.817], [2.207, 2.193, 18.373], [4.987, 7.323, 21.617], [3.735, 7.327, 23.2], [3.737, 3.826, 23.205], [9.986, 0.413, 19.445], [8.481, 0.232, 18.062], [1.74, 9.42, 13.999], [1.151, 5.579, 22.097], [7.462, 9.03, 18.344], [5.613, 5.556, 19.84], [6.401, 5.573, 22.102], [7.515, 7.325, 21.815], [4.987, 3.824, 21.62], [10.238, 0.325, 21.618], [5.916, 3.523, 17.819], [10.284, 5.578, 23.571], [3.658, 2.792, 14.706], [5.946, 0.101, 17.777], [3.682, 9.146, 19.929], [2.265, 7.329, 21.809], [2.266, 0.328, 21.812], [6.161, 9.084, 19.962], [6.4, 2.071, 22.104], [10.108, 3.905, 15.949], [1.148, 9.078, 22.098], [8.831, 2.282, 19.42], [4.713, 0.323, 19.498], [10.279, 9.078, 23.573], [1.152, 2.077, 22.1], [2.59, 2.078, 23.629], [9.039, 5.61, 16.149], [3.224, 7.002, 14.566], [8.814, 5.586, 19.438], [6.193, 1.968, 19.853], [5.026, 9.074, 23.571], [8.988, 3.822, 23.201], [5.032, 2.074, 23.577], [5.033, 5.578, 23.577], [7.836, 9.074, 23.636], [2.266, 3.827, 21.814], [4.079, 5.675, 16.989], [9.979, 3.973, 19.554], [10.238, 3.823, 21.615], [2.176, 5.543, 17.78], [2.023, 3.932, 13.603], [8.807, 7.874, 17.374], [9.936, 4.861, 13.61], [8.588, 3.109, 16.847], [2.318, 9.018, 18.649], [5.57, 0.114, 15.943], [1.325, 6.277, 14.035], [4.201, 0.956, 15.184], [0.652, 0.85, 17.868], [0.418, 6.753, 17.696], [9.47, 9.827, 13.728], [0.589, 3.864, 17.82], [1.468, 0.006, 15.953], [6.178, 0.166, 13.084], [7.337, 4.737, 13.494], [8.616, 9.28, 11.815], [1.587, 0.484, 10.025], [3.549, 9.74, 13.208], [0.031, 2.425, 14.616], [5.324, 4.288, 15.105], [7.35, 1.578, 13.669], [10.545, 7.454, 15.063], [6.02, 5.478, 16.896]]}, "run_times": ["melt and quench of 2 cells with the learned potential PET-MAD, 64 runs (167 atoms): 2,151 to 11,276 s each on 4 vCPUs (AMD EPYC, Intel Xeon).", "r²SCAN relaxation, 127 runs (167 atoms): 520 to 3,984 s each on 16 vCPUs (AMD EPYC, Intel Xeon).", "HSE06 single point, 4 runs (167 atoms): 663 to 1,108 s each on 16 vCPUs (AMD EPYC, Intel Xeon)."]}